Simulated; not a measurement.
{"formula": "SrNb2O4", "space_group": "Pbcm", "property": "orbital make-up of the electronic states", "method": {"name": "r²SCAN, with Löwdin's projections of the states", "program": "our DFT code", "known_error": "In our tests on 61 crystals, our DFT code and VASP agreed within 0.05 eV on a centre and 1 point on a share nine times in ten, but another choice of orbitals often changes a share by 10 to 60% of itself, and typically moves a centre by 0.1 eV, or by 0.3 for an early metal's d and 0.7 for a metal's p."}, "notes": ["Our DFT code projects the states on free atoms' orbitals, made orthogonal by Löwdin's method, and our own script averages over energy, so counts and shares are approximate.", "A shell's centre is the mean energy of the middle 80% of its filled states, over all its element's atoms, and its marks are the means around their 10% and 90% points. Its count includes its share of the bonds, so a formally empty shell has one too.", "What a shell has below the lowest energy that is counted, as in the 2s bands of N, O and F, is left out, so its count can be short.", "Energies are from the valence-band top, and states are counted down to −12 eV. A shell may have gaps between its marks, so its centre is a mean and needn't be a level. Weight in a distant band can pull a mark far out, and the centre too.", "The shares of the highest filled and the lowest empty state are means over any states that are degenerate with them. Those within 0.3 eV can differ, since a flatter band nearby can outweigh that state.", "The rest of the states lies in shells that aren't named, such as most elements' outer s, or in no orbital, as between the atoms. Most metals' empty p shells aren't projected on, so their neighbours' counts and shares take in part of that weight.", "The empty d shell of Sr is projected on for the shares, and not for the counts.", "The d shell of Sr is wide enough to take in part of the neighbours' states, so its weight in the filled states can be too high.", "The remaining notes are on the crystal's structure and ground state.", "The gap in r²SCAN is typically 20 to 30% too narrow, by our tests."], "structure": {"cell": {"a": 5.092, "b": 12.537, "c": 5.879}, "sites": [["Sr", "4d", 0.1987, 0.0036, 0.25], ["Nb", "4c", 0.3454, 0.25, 0], ["Nb", "4d", 0.1572, 0.7472, 0.25], ["O", "4d", 0.4876, 0.6461, 0.25], ["O", "4d", 0.4886, 0.8507, 0.25], ["O", "8e", 0.0093, 0.1445, 0.5044]], "relaxed_in": "r²SCAN", "starting_structure": "a calculated one from the Materials Project"}, "values": {"filled_shells": {"Nb 4d": {"electrons_per_atom": 3.3, "centre_eV": -3.78, "lower_mark_eV": -7.3, "upper_mark_eV": -0.9}, "O 2p": {"electrons_per_atom": 5.0, "centre_eV": -5.62, "lower_mark_eV": -7.2, "upper_mark_eV": -4.3}}, "shares_within_0.3_eV_of_the_valence_band_top_percent": {"Nb 4d": 63, "O 2p": 30, "Sr 4d": 2, "the rest": 5}, "shares_within_0.3_eV_of_the_conduction_band_bottom_percent": {"Nb 4d": 42, "Sr 4d": 21, "O 2p": 13, "the rest": 25}, "shares_of_the_highest_filled_state_percent": {"Nb 4d": 61, "O 2p": 34, "the rest": 5}, "shares_of_the_lowest_empty_state_percent": {"Nb 4d": 42, "Sr 4d": 21, "O 2p": 11, "the rest": 27}}, "ground_state": {"method": "r²SCAN", "program": "our DFT code", "energy_above_hull_meV_per_atom": 0, "magnetic_order": "none"}, "run_times": {"this_property": ["Our DFT code, r²SCAN single point with density of states, 2 runs (28 atoms, 75 k-points, 550-point k-mesh for the density of states): 34 to 40 s each on 16 vCPUs (AMD EPYC).", "Of these, the runs added for the analysis of the shells (methods run: r²SCAN) used 11 vCPU-minutes.", "Of these, the runs added for the analysis of the band edges (methods run: r²SCAN) used 9.1 vCPU-minutes.", "A calculation may also rest on runs that weren't added for it."]}}